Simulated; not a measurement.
{"formula": "NbCo2Ru", "space_group": "P4/mmm", "property": "relaxed structure and formation energy", "method": {"name": "r²SCAN", "program": "dft", "known_error": "On magnetic metals in our tests, it missed measured formation enthalpies by 0.08 eV per atom and volumes by 2% on average. Its competing phases and elements may have used any of our builds. Put on one zero, their energies agreed within 0.13 meV per atom in nine of ten, but about one magnetic run in fifty ended in another state."}, "notes": ["A learned potential took the relaxation's first steps, and DFT finished it. No distortion of lower symmetry was looked for, except any that an order of spins or orbitals brings, so the crystal may be unstable against one.", "The hull is built from a list of measured and predicted phases of these elements, in the same method. Most of those were relaxed by a learned potential and then loosely by DFT, which in a few left the potential's cell as it was.", "In our tests the cohesive energies of 22 transition metals missed by 0.4 eV per atom on average, and a compound carries its elements' errors in proportion.", "The states at the Fermi level are averaged over about 0.1 eV.", "The formation energy is relative to bcc Nb, ferromagnetic fcc Co (lower in r²SCAN than its usual form) and hcp Ru.", "Our list of phases has no other structure of this formula, so none was compared.", "r²SCAN puts the magnetic metals Cr, Fe and Co too low in energy beside many of their compounds, so one that has been made can seem unstable, most of all where that element is among its competing phases. In our tests, the formation energies of CoSb, Co₂P, Zr₂Co, HfCo₂, FeGe, FeSi and Cr₃Si lay about 0.1 to 0.2 eV per atom above measured ones, but those of Pt's alloys with Cr or Fe (CrPt₃, FePt, FePt₃ and Fe₃Pt) lay about as far below.", "r²SCAN can give a metal moments that are too large, or that the real one lacks, and can choose the wrong order."], "structure": {"cell": {"a": 3.776, "c": 3.686}, "sites": [["Nb", "1a", 0, 0, 0], ["Co", "2e", 0, 0.5, 0.5], ["Ru", "1c", 0.5, 0.5, 0]], "relaxed_in": "r²SCAN", "before_relaxation": {"source": "a calculated one from the Alexandria database", "space_group": "P4/mmm", "cell": {"a": 3.753, "c": 3.716}, "sites": [["Nb", "1a", 0, 0, 0], ["Co", "2e", 0, 0.5, 0.5], ["Ru", "1c", 0.5, 0.5, 0]]}}, "values": {"formation_energy_eV_per_atom": -0.093, "energy_above_hull_meV_per_atom": 61, "cohesive_energy_eV_per_atom": 5.64, "band_gap_eV": 0.0, "states_at_fermi_level_per_eV_per_atom": 0.58, "unenhanced_sommerfeld_coefficient_mJ_per_K2_per_mol_of_atoms": 1.36, "density_g_per_cm3": 9.85, "volume_Å3_per_atom": 13.14, "magnetic_order": "antiferromagnetic", "kind_of_order_is_decided_in_this_method": true, "net_moment_μB_per_formula_unit": 0.0, "dimensions_of_bonding": 3, "is_polar": false, "nearest_neighbours_Å": {"Co–Ru": 2.64, "Nb–Co": 2.64}, "neighbours": {"Nb": "8 Co at 2.64 Å and 4 Ru at 2.67 Å [cuboctahedron]", "Co": "4 Nb at 2.64 Å, 4 Ru at 2.64 Å and 4 Co at 2.67 Å [cuboctahedron]", "Ru": "8 Co at 2.64 Å and 4 Nb at 2.67 Å [cuboctahedron]"}, "shortest_distances_of_other_pairs_Å": {"Nb–Nb": 3.69, "Ru–Ru": 3.69}, "lowest_mixture_of_other_formulas": [{"formula": "NbRu", "space_group": "Immm", "share_of_atoms": 0.5, "formation_energy_eV_per_atom": -0.309, "structure_is_by_analogy": true}, {"formula": "Co", "share_of_atoms": 0.5}], "energy_above_that_mixture_meV_per_atom": 61}, "run_times": {"relaxation_and_ground_state": ["The learned potential PET-OMat, first guess at the structure, which DFT may not use (4 atoms): 8 s on 4 vCPUs (AMD EPYC).", "r²SCAN single point, 3 runs (4 atoms, spin-polarised): from 10 s (180 k-points) to 14 s (600 k-points, light settings) on 4 vCPUs (AMD EPYC), summing to 36 s.", "r²SCAN relaxation (4 atoms, 686 k-points, spin-polarised, 11 steps): 22 s on 4 vCPUs (AMD EPYC).", "r²SCAN relaxation, 3 runs (spin-polarised): from 8 s (4 atoms, 686 k-points, 5 steps) to 24 s (4 atoms, 3,888 k-points, 7 steps) on 16 vCPUs (AMD EPYC), summing to 44 s.", "r²SCAN single point, 20 runs: from 6 s (4 atoms, 588 k-points, light settings) to 36 s (16 atoms, 160 k-points, spin-polarised, light settings) on 4 vCPUs (AMD EPYC), summing to 5.3 min.", "r²SCAN single point with band energies (8 atoms, 810 k-points, bands at 205 k-points, spin-polarised): 10 s on 16 vCPUs (AMD EPYC).", "Together these used 40 vCPU-minutes."]}}